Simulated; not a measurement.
{"formula": "NbPd6Te", "space_group": "P4/mmm", "property": "relaxed structure and formation energy", "method": {"name": "r²SCAN", "program": "dft", "known_error": "On alloys and other crystals with few anions or none in our tests, it missed measured formation enthalpies by 0.05 eV per atom and volumes by 1.5% on average. Its competing phases and elements may have used any of our builds. Put on one zero, their energies agreed within 0.13 meV per atom in nine of ten, but about one magnetic run in fifty ended in another state."}, "notes": ["A learned potential took the relaxation's first steps, and DFT finished it. No distortion of lower symmetry was looked for, except any that an order of spins or orbitals brings, so the crystal may be unstable against one.", "The values with spin–orbit coupling rest on a further run, with no atom moved. All the others leave it out.", "The hull is built from a list of measured and predicted phases of these elements, in the same method. Most of those were relaxed by a learned potential and then loosely by DFT, which in a few left the potential's cell as it was.", "In our tests the cohesive energies of 22 transition metals missed by 0.4 eV per atom on average, and a compound carries its elements' errors in proportion.", "The states at the Fermi level are averaged over about 0.1 eV.", "A label such as Pd1 counts that element's sites, in the structure's order.", "Our list of phases has no other structure of this formula, so none was compared."], "values": {"formation_energy_eV_per_atom": -0.332, "energy_above_hull_meV_per_atom": 49, "cohesive_energy_eV_per_atom": 4.49, "band_gap_eV": 0.0, "states_at_fermi_level_per_eV_per_atom": 0.45, "unenhanced_sommerfeld_coefficient_mJ_per_K2_per_mol_of_atoms": 1.06, "density_g_per_cm3": 11.02, "volume_Å3_per_atom": 16.18, "magnetic_order": "none", "formation_energy_with_spin_orbit_eV_per_atom": -0.326, "band_gap_with_spin_orbit_eV": 0.0, "states_at_fermi_level_with_spin_orbit_per_eV_per_atom": 0.46, "dimensions_of_bonding": 3, "is_polar": false, "nearest_neighbours_Å": {"Nb–Pd": 2.73, "Pd–Pd": 2.73, "Pd–Te": 2.81}, "neighbours": {"Nb": "12 Pd (8 at 2.73 and 4 at 2.81 Å) [cuboctahedron]", "Pd1": "8 Pd at 2.73 Å and 4 Nb at 2.81 Å [cuboctahedron]", "Pd2": "4 Te at 2.81 Å and 8 Pd at 2.98 Å", "Pd3": "2 Nb at 2.73 Å, 8 Pd (2 at 2.73, 4 at 2.81 and 2 at 2.98 Å) and 2 Te at 2.98 Å", "Te": "12 Pd (4 at 2.81 and 8 at 2.98 Å) [TePd₁₂ cuboctahedron]"}, "shortest_distances_of_other_pairs_Å": {"Nb–Nb": 3.97}, "lowest_mixture_of_other_formulas": [{"formula": "NbPd5", "space_group": "Cmmm", "share_of_atoms": 0.562, "formation_energy_eV_per_atom": -0.357, "structure_is_from": "Alexandria"}, {"formula": "Pd3Te2", "space_group": "R32", "share_of_atoms": 0.312, "formation_energy_eV_per_atom": -0.398, "structure_is_from": "OQMD"}, {"formula": "NbPd3", "space_group": "Pmmn", "share_of_atoms": 0.125, "formation_energy_eV_per_atom": -0.442, "structure_is_from": "the Materials Project"}], "energy_above_that_mixture_meV_per_atom": 49}, "structure": {"cell": {"a": 3.974, "c": 8.196}, "sites": [["Nb", "1a", 0, 0, 0], ["Pd", "1c", 0.5, 0.5, 0], ["Pd", "1d", 0.5, 0.5, 0.5], ["Pd", "4i", 0, 0.5, 0.2291], ["Te", "1b", 0, 0, 0.5]], "relaxed_in": "r²SCAN", "before_relaxation": {"source": "a calculated one from the Alexandria database", "space_group": "P4/mmm", "cell": {"a": 4.017, "c": 8.207}, "sites": [["Nb", "1a", 0, 0, 0], ["Pd", "1c", 0.5, 0.5, 0], ["Pd", "1d", 0.5, 0.5, 0.5], ["Pd", "4i", 0, 0.5, 0.2308], ["Te", "1b", 0, 0, 0.5]]}}, "notes_on_the_results": {"notes": ["Through its 4 Te, Pd2 shares edges with 12 Pd, and corners with 20 Pd (Pd–Te–Pd 118 to 180°). Through its 2 Te, Pd3 shares edges with 3 Pd, and corners with 16 Pd (Pd–Te–Pd 56 to 180°). That count leaves out Nb.", "The formation energy is relative to bcc Nb, fcc Pd (ferromagnetic in r²SCAN, unlike the real metal; the moments lower that metal by about 10 meV per Pd atom) and trigonal Te.", "No lower state came from starting with parallel or opposed spins."]}, "run_times": {"relaxation_and_ground_state": ["The learned potential PET-MAD, first guess at the structure, which DFT may not use (8 atoms): 12 s on 4 vCPUs (AMD EPYC).", "r²SCAN single point, 10 runs: from 7 s (8 atoms, 64 k-points, spin-polarised) to 28 s (16 atoms, 150 k-points, spin-polarised, light settings) on 4 vCPUs (AMD EPYC), summing to 2.4 min.", "r²SCAN single point, 2 runs (16 atoms, spin-polarised, light settings): 11 s (150 k-points) and 13 s (196 k-points) on 16 vCPUs (AMD EPYC).", "r²SCAN relaxation (8 atoms, 294 k-points, 7 steps): 22 s on 4 vCPUs (AMD EPYC).", "r²SCAN single point with band energies (8 atoms, 384 k-points, bands at 164 k-points): 32 s on 4 vCPUs (AMD EPYC).", "r²SCAN single point with density of states (8 atoms, 144 k-points, 1,152-point k-mesh for the density of states): 15 s on 4 vCPUs (AMD EPYC).", "r²SCAN+SOC single point with density of states (8 atoms, 144 k-points, 1,152-point k-mesh for the density of states): 18 s on 16 vCPUs (AMD EPYC).", "Together these used 26 vCPU-minutes."]}}